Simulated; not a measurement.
{"series": "Guests making the same hops into vacancies of amorphous Ru₄₆W₂₈N₂₆, in which only the guest changes", "guest": "Si", "host": "amorphous Ru₄₆W₂₈N₂₆", "what": "One Si atom on a site of Ru or W, hopping into a vacancy of that site's element beside it. A real glass needn't diffuse by vacancies, which can close up, above all when it's warm.", "method": "Plane-wave PAW DFT in our DFT code, in neutral cells at the host's own lattice, with a Gaussian smearing of 0.1 eV and no vibrational terms. r²SCAN relaxed the atoms to about 0.025 eV/Å, and ran climbing-image elastic bands to 0.06, at the one k-point (¼, ¼, ¼) and without the program's default test that a top has only one unstable direction. Its energies are single points with a search for lower electronic states, on a shifted 2×2×2 mesh, with a smooth cutoff centred on 510 eV, and are extrapolated to no smearing. PBEsol and RPBE have the same structures, scaled to the host's volume in that functional, with no relaxation or search of their own, so a very low barrier can come out negative. They start from r²SCAN's state, or for a foreign guest from V to Ni afresh, with a moment on it.", "search": "The learned potential PET-MAD-S 1.6 tried 24 random vacancies, each with up to three of its nearest like atoms. 22 stayed open at both ends of a hop with a barrier, and each took its easiest such hop. r²SCAN ran 12 of them for the host's own atom, and these are among those that it confirmed. So they aren't a fair sample of all its sites, and probably favour that atom over a guest. A guest starts from that atom's band. The potential also relaxed three bowed paths for it, and r²SCAN ran the lowest that went another way, if that was about as low. Other neighbours' hops, and the vacancy's way back round the guest, weren't tried.", "definitions": "The substitution energy is that of exchanging a host atom for the guest, with both elements as reservoirs. It and the binding count from any lower state to which the host relaxed once its atom was put back (host_settled_by_eV). A vacancy's formation energy is against its own element too. The binding is positive where the guest makes the vacancy cheaper to form. The barrier is the path's top over its start. The activation over the host's own atom is the guest's barrier, less that atom's on the same hop and less the binding. An element's reference is its crystal, relaxed in each functional: diamond-type Si; hexagonal close-packed Ru; body-centred cubic W. A rate is (kT/h) exp(−barrier/kT), with that prefactor assumed, for a guest that is already at the start. It ignores the hop back, and so is no rate of diffusion. Neighbours lie within 0.45 Å of the sum of the two covalent radii. Charges and volumes are Bader's, and are null where the program warned of unstable basins at or beside the guest, and for Be, whose charges proved erratic. Moments are Hirshfeld's, and in a host that is otherwise no magnet a small one on the cell alone may be an artefact. atoms_near lists those within 3.6 Å of the guest, by their x, y and z from it in Å. band is at the one k-point, and gives each image's distance of the guest from its start in Å, and its energy in eV. Of the other bands, an unfinished one was usually stopped as too high, so its top is no saddle, and one to no well ends under 0.05 eV below its top. band's_warnings are the program's own codes. estimated_change_at_a_relaxed_volume_eV comes from the pressures and the bulk modulus, and isn't included in any value.", "lab_check": "This sort of host hasn't been checked. In metallic glasses, changes between guests in the main method's mean activation over the host's own atom missed those in measured activation energies of diffusion by 105% of their size.", "known_errors": "Sites differ, and one guest's barriers in one host scatter by a median 60% of their mean. A missed path leaves a barrier too high. Twice as many bowed paths from another seed moved 48 barriers by a mean of 0.000 eV (0.0% of their mean size). Going from the one k-point to the mesh moved 1309 barriers of voids and vacancies by a mean of 0.05 eV (5% of their mean size), and a 3×3×3 mesh then moved 16 voids' barriers by a mean of 0.02 eV (1% of their mean size). VASP's r²SCAN, on the same structures, differed from 23 barriers by a mean of 0.005 eV (0.5% of their mean size). The test of a top's order left 13 voids' barriers unchanged, 12 of them in metallic glasses. Three more, in trial cells of nitrides, gave no comparison, as the repeat found a lower start. No larger cell was tried.", "the_host": {"cells": "3 periodic cells with no surface, chosen from four or five for a low energy and no strong Bragg peak, though so small a cell can be partly ordered or demixed. Learned potentials quenched them from the melt (NEP89, under 1 GPa, at about 9 and 30 K/ps; PET-MAD-S 1.6 at about 200 K/ps), with springs to keep hot anions from pairing. The learned PET-MAD-S 1.6 annealed each briefly and kept whichever of 400 or more local disturbances, swaps of unlike atoms among them, lowered it, and r²SCAN relaxed it to about zero stress. Such a glass can still settle further, and a deposited film can be more porous, less pure or crystalline.", "atoms_in_a_cell": {"N": 28, "Ru": 50, "W": 30}, "in_r²SCAN_without_spin": {"density_g_cm3": 13.04, "one_cell's_rough_bulk_modulus_GPa": 260, "states_at_the_Fermi_level_per_eV_and_atom": 0.58, "mean_Bader_charges_e": {"N": -1.32, "Ru": -0.07, "W": 1.34}}}, "over_the_hops": {"on_Ru_sites": {"substitution_energy_eV": {"count": 2, "mean": {"r²SCAN": -0.95, "PBEsol": -1.07, "RPBE": -0.9}, "r²SCAN's_range": [-1.2, -0.71], "r²SCAN's_standard_error": 0.24, "methods'_agreement_beyond_0.05_eV": {"on_each_member's_sign": {"agree": 2, "disagree": 0}, "on_each_pair's_order": {"agree": 1, "disagree": 0}}}, "binding_to_the_vacancy_eV": {"count": 1, "mean": {"r²SCAN": 0.26, "PBEsol": 0.31, "RPBE": 0.3}, "methods'_agreement_beyond_0.05_eV": {"on_each_member's_sign": {"agree": 1, "disagree": 0}}}, "barrier_eV": {"count": 2, "mean": {"r²SCAN": 0.57, "PBEsol": 0.53, "RPBE": 0.57}, "r²SCAN's_range": [0.25, 0.88], "r²SCAN's_standard_error": 0.32, "methods'_agreement_beyond_0.05_eV": {"on_each_member's_sign": {"agree": 2, "disagree": 0}, "on_each_pair's_order": {"agree": 1, "disagree": 0}}}, "activation_over_the_host's_own_atom_eV": {"count": 1, "mean": {"r²SCAN": -1.18, "PBEsol": -1.08, "RPBE": -1.27}, "methods'_agreement_beyond_0.05_eV": {"on_each_member's_sign": {"agree": 1, "disagree": 0}}}}, "on_W_sites": {"substitution_energy_eV": {"count": 2, "mean": {"r²SCAN": 0.35, "PBEsol": 0.3, "RPBE": 0.35}, "r²SCAN's_range": [0.23, 0.47], "r²SCAN's_standard_error": 0.12, "methods'_agreement_beyond_0.05_eV": {"on_each_member's_sign": {"agree": 2, "disagree": 0}, "on_each_pair's_order": {"agree": 1, "disagree": 0}}}, "binding_to_the_vacancy_eV": null, "barrier_eV": {"count": 2, "mean": {"r²SCAN": 0.63, "PBEsol": 0.56, "RPBE": 0.75}, "r²SCAN's_range": [0.21, 1.05], "r²SCAN's_standard_error": 0.42, "methods'_agreement_beyond_0.05_eV": {"on_each_member's_sign": {"agree": 2, "disagree": 0}, "on_each_pair's_order": {"agree": 1, "disagree": 0}}}, "activation_over_the_host's_own_atom_eV": null}}, "hops": [{"hop": 1, "cell": 1, "between_sites_of": "W", "no_binding": "The guest's places with and without the vacancy are 1.0 Å apart, so the difference between two sites might count as binding.", "doubts": ["Some of these results are doubtful; see the notes after them."], "barrier_eV": {"r²SCAN": 1.05, "PBEsol": 0.93, "RPBE": 1.22}, "end_over_start_eV": {"r²SCAN": 1.01, "PBEsol": 0.88, "RPBE": 1.21}, "substitution_energy_eV": {"r²SCAN": 0.23, "PBEsol": 0.14, "RPBE": 0.27}, "barrier_of_the_host's_own_atom_eV": {"r²SCAN": 1.16, "PBEsol": 1.02, "RPBE": 1.23}, "vacancy's_formation_energy_with_no_guest_eV": {"PBEsol": 1.94, "RPBE": 1.07}, "log10_of_the_hop's_rate_per_s": {"100 °C": {"r²SCAN": -1.3, "PBEsol": 0.3, "RPBE": -3.7, "spread": 4.0}, "400 °C": {"r²SCAN": 5.3, "PBEsol": 6.2, "RPBE": 4.0, "spread": 2.2}}, "in_r²SCAN": {"with_no_vacancy": {"distance_from_the_site_Å": 0.2, "neighbours": {"N": {"count": 2, "shortest_Å": 1.77, "mean_Å": 1.78}, "Ru": {"count": 6, "shortest_Å": 2.44, "mean_Å": 2.74}, "W": {"count": 2, "shortest_Å": 2.7, "mean_Å": 2.91}}, "charge_e": 1.78, "volume_Å³": 8.0, "moment_μB": 0.0}, "at_the_start": {"neighbours": {"N": {"count": 2, "shortest_Å": 1.72, "mean_Å": 1.76}, "Ru": {"count": 3, "shortest_Å": 2.44, "mean_Å": 2.57}, "W": {"count": 3, "shortest_Å": 2.71, "mean_Å": 2.81}}, "charge_e": 1.71, "volume_Å³": 8.9, "moment_μB": 0.0}, "at_the_top": {"neighbours": {"N": {"count": 3, "shortest_Å": 1.73, "mean_Å": 1.78}, "Ru": {"count": 2, "shortest_Å": 2.59, "mean_Å": 2.66}, "W": {"count": 1, "shortest_Å": 2.63, "mean_Å": 2.63}}, "charge_e": 2.41, "volume_Å³": 6.5, "moment_μB": 0.0}, "moving_most_across_the_top": "N, 3.2 Å from the guest", "at_the_end": {"neighbours": {"N": {"count": 3, "shortest_Å": 1.73, "mean_Å": 1.78}, "Ru": {"count": 2, "shortest_Å": 2.58, "mean_Å": 2.66}, "W": {"count": 2, "shortest_Å": 2.64, "mean_Å": 2.9}}, "charge_e": 2.43, "volume_Å³": 6.4, "moment_μB": 0.0}, "jump_Å": 1.73, "neighbours_left_behind": 3, "other_atoms_that_moved_over_1_Å": [], "band": [[0.0, 0.0], [0.2, 0.23], [0.6, 0.55], [1.0, 0.24], [1.1, 0.25], [1.3, 0.6], [1.5, 0.93], [1.8, 0.82], [1.7], [1.7, 0.91]], "moved_with_spin": false, "rise_in_the_cell's_pressure_from_start_to_top_GPa": -0.91, "estimated_change_at_a_relaxed_volume_eV": {"barrier": -0.03}}, "notes_on_the_results": {"doubts": ["The motion across the top is chiefly that of other atoms, so the barrier of the hopping atom's own step may differ.", "The end lies under 0.05 eV below the top, on the band or in the single points, so the guest may fall straight back."]}}, {"hop": 2, "cell": 1, "between_sites_of": "W", "no_binding": "The guest's places with and without the vacancy are 1.2 Å apart, so the difference between two sites might count as binding.", "barrier_eV": {"r²SCAN": 0.21, "PBEsol": 0.19, "RPBE": 0.27}, "end_over_start_eV": {"r²SCAN": -1.29, "PBEsol": -1.2, "RPBE": -1.03}, "substitution_energy_eV": {"r²SCAN": 0.47, "PBEsol": 0.46, "RPBE": 0.43}, "barrier_of_the_host's_own_atom_eV": {"r²SCAN": 1.44, "RPBE": 1.39}, "log10_of_the_hop's_rate_per_s": {"100 °C": {"r²SCAN": 10.0, "PBEsol": 10.4, "RPBE": 9.3, "spread": 1.1}, "400 °C": {"r²SCAN": 11.6, "PBEsol": 11.8, "RPBE": 11.1, "spread": 0.7}}, "in_r²SCAN": {"with_no_vacancy": {"distance_from_the_site_Å": 0.3, "neighbours": {"N": {"count": 2, "shortest_Å": 1.81, "mean_Å": 1.84}, "Ru": {"count": 6, "shortest_Å": 2.53, "mean_Å": 2.73}, "W": {"count": 3, "shortest_Å": 2.91, "mean_Å": 3.0}}, "charge_e": 1.61, "volume_Å³": 8.5, "moment_μB": 0.0}, "at_the_start": {"neighbours": {"N": {"count": 3, "shortest_Å": 1.69, "mean_Å": 1.7}, "Ru": {"count": 2, "shortest_Å": 2.5, "mean_Å": 2.54}, "W": {"count": 2, "shortest_Å": 3.02, "mean_Å": 3.02}}, "charge_e": 2.71, "volume_Å³": 5.6, "moment_μB": 0.0, "atoms_near": "N 0.72 -1.52 0.15; N 0.97 1.32 -0.46; N -1.42 -0.11 -0.97; Ru -0.49 2.35 0.71; Ru 1.72 1.21 1.48; W 1.77 -1.71 1.74; W -2.64 1.43 -0.32; Ru -2.76 -1.58 -0.29; N -1.43 -2.91 -1.01; Ru -0.19 -3.35 0.52; N 2.25 -0.10 -2.64; W -1.99 -0.68 -2.81; Ru -0.64 1.55 -3.10; W 1.26 3.09 -1.20"}, "at_the_top": {"neighbours": {"N": {"count": 3, "shortest_Å": 1.65, "mean_Å": 1.67}, "Ru": {"count": 2, "shortest_Å": 2.78, "mean_Å": 2.86}, "W": {"count": 1, "shortest_Å": 3.1, "mean_Å": 3.1}}, "charge_e": 3.01, "volume_Å³": 4.7, "moment_μB": 0.0, "atoms_near": "N 0.59 -1.45 0.51; N 0.75 1.49 0.04; N -1.62 0.06 -0.48; Ru 1.47 1.32 1.96; N 2.01 0.06 -2.11; Ru -0.70 2.60 1.18; W 1.53 -1.57 2.19; Ru -0.80 1.63 -2.61; Ru -0.23 -2.57 -1.94; N -1.63 -2.79 -0.54; W -2.88 1.60 0.13; W -2.31 -0.49 -2.32; Ru -2.96 -1.46 0.17; Ru -0.36 -3.26 0.97; W 1.03 3.24 -0.78"}, "moving_most_across_the_top": "the guest", "at_the_end": {"neighbours": {"N": {"count": 4, "shortest_Å": 1.7, "mean_Å": 1.74}}, "charge_e": 3.15, "volume_Å³": 3.4, "moment_μB": 0.0}, "jump_Å": 1.29, "neighbours_left_behind": 4, "other_atoms_that_moved_over_1_Å": [], "band": [[0.0, 0.0], [0.1, 0.0], [0.2, 0.07], [0.5, 0.21], [0.8, -0.07], [1.1, -0.53], [1.3, -0.92], [1.3, -1.03], [1.3, -1.14], [1.3, -1.25], [1.3, -1.29]], "moved_with_spin": false, "rise_in_the_cell's_pressure_from_start_to_top_GPa": -0.11, "estimated_change_at_a_relaxed_volume_eV": {"barrier": 0.0}}}, {"hop": 3, "cell": 2, "between_sites_of": "Ru", "doubts": ["Some of these results are doubtful; see the notes after them."], "barrier_eV": {"r²SCAN": 0.25, "PBEsol": 0.35, "RPBE": 0.29}, "end_over_start_eV": {"r²SCAN": 0.13, "PBEsol": 0.31, "RPBE": 0.25}, "substitution_energy_eV": {"r²SCAN": -0.71, "PBEsol": -0.76, "RPBE": -0.61}, "binding_to_the_vacancy_eV": {"r²SCAN": 0.26, "PBEsol": 0.31, "RPBE": 0.3}, "activation_over_the_host's_own_atom_eV": {"r²SCAN": -1.18, "PBEsol": -1.08, "RPBE": -1.27}, "barrier_of_the_host's_own_atom_eV": {"r²SCAN": 1.18, "PBEsol": 1.12, "RPBE": 1.26}, "vacancy's_formation_energy_with_no_guest_eV": {"r²SCAN": 0.17, "PBEsol": 0.48, "RPBE": 0.08}, "log10_of_the_hop's_rate_per_s": {"100 °C": {"r²SCAN": 9.5, "PBEsol": 8.2, "RPBE": 9.0, "spread": 1.3}, "400 °C": {"r²SCAN": 11.3, "PBEsol": 10.5, "RPBE": 11.0, "spread": 0.8}}, "in_r²SCAN": {"with_no_vacancy": {"distance_from_the_site_Å": 0.1, "neighbours": {"N": {"count": 1, "shortest_Å": 1.98, "mean_Å": 1.98}, "Ru": {"count": 6, "shortest_Å": 2.44, "mean_Å": 2.6}, "W": {"count": 3, "shortest_Å": 2.67, "mean_Å": 2.71}}, "charge_e": 0.67, "volume_Å³": 10.7, "moment_μB": 0.0}, "at_the_start": {"neighbours": {"N": {"count": 1, "shortest_Å": 1.79, "mean_Å": 1.79}, "Ru": {"count": 5, "shortest_Å": 2.5, "mean_Å": 2.65}, "W": {"count": 3, "shortest_Å": 2.75, "mean_Å": 2.81}}, "charge_e": 0.89, "volume_Å³": 11.5, "moment_μB": 0.0, "atoms_near": "N -1.35 -0.18 -1.16; Ru 2.27 -0.99 -0.32; Ru -1.73 1.40 1.26; Ru 0.34 -2.57 0.42; W 0.84 -1.19 2.33; Ru -1.55 1.87 -1.29; W 2.30 1.51 0.53; Ru 0.56 1.43 2.36; W -2.08 -1.70 1.02; Ru 0.12 3.05 0.34; Ru -3.32 0.07 -0.25; Ru -1.50 -0.36 3.18"}, "at_the_top": {"neighbours": {"N": {"count": 1, "shortest_Å": 1.72, "mean_Å": 1.72}, "Ru": {"count": 3, "shortest_Å": 2.31, "mean_Å": 2.48}, "W": {"count": 3, "shortest_Å": 2.92, "mean_Å": 3.0}}, "charge_e": 1.24, "volume_Å³": 11.7, "moment_μB": 0.0}, "moving_most_across_the_top": "the guest", "at_the_end": {"neighbours": {"N": {"count": 1, "shortest_Å": 1.71, "mean_Å": 1.71}, "Ru": {"count": 3, "shortest_Å": 2.32, "mean_Å": 2.35}, "W": {"count": 1, "shortest_Å": 3.15, "mean_Å": 3.15}}, "charge_e": 1.41, "volume_Å³": 11.1, "moment_μB": 0.0}, "jump_Å": 1.31, "neighbours_left_behind": 5, "other_atoms_that_moved_over_1_Å": [], "band": [[0.0, 0.0], [0.0, -0.01], [0.2, 0.05], [0.5, 0.18], [0.8, 0.24], [1.1, 0.16], [1.3, 0.11]], "other_bands'_tops_eV": ["0.24"], "moved_with_spin": false, "rise_in_the_cell's_pressure_from_start_to_top_GPa": 0.6, "estimated_change_at_a_relaxed_volume_eV": {"barrier": 0.01}}, "notes_on_the_results": {"doubts": ["At the end, the guest lies over 1 Å from its place in the hop of the host's own atom."]}}, {"hop": 4, "cell": 3, "between_sites_of": "Ru", "no_binding": "Beside the vacancy the guest led to an arrangement that is lower for the host's own atom too, and that gain would count as binding.", "doubts": ["Some of these results are doubtful; see the notes after them."], "barrier_eV": {"r²SCAN": 0.88, "PBEsol": 0.72, "RPBE": 0.85}, "end_over_start_eV": {"r²SCAN": 0.24, "PBEsol": 0.26, "RPBE": 0.31}, "substitution_energy_eV": {"r²SCAN": -1.2, "PBEsol": -1.39, "RPBE": -1.19}, "barrier_of_the_host's_own_atom_eV": {"r²SCAN": 0.61, "PBEsol": 0.64, "RPBE": 0.46}, "log10_of_the_hop's_rate_per_s": {"100 °C": {"r²SCAN": 0.9, "PBEsol": 3.2, "RPBE": 1.4, "spread": 2.3}, "400 °C": {"r²SCAN": 6.5, "PBEsol": 7.8, "RPBE": 6.8, "spread": 1.3}}, "in_r²SCAN": {"with_no_vacancy": {"distance_from_the_site_Å": 0.5, "neighbours": {"N": {"count": 1, "shortest_Å": 1.83, "mean_Å": 1.83}, "Ru": {"count": 5, "shortest_Å": 2.35, "mean_Å": 2.55}, "W": {"count": 4, "shortest_Å": 2.87, "mean_Å": 3.03}}, "charge_e": 1.21, "volume_Å³": 9.8, "moment_μB": 0.0}, "at_the_start": {"neighbours": {"Ru": {"count": 4, "shortest_Å": 2.31, "mean_Å": 2.51}, "W": {"count": 3, "shortest_Å": 2.78, "mean_Å": 2.86}}, "charge_e": 0.52, "volume_Å³": 14.0, "moment_μB": 0.0, "atoms_near": "Ru 2.12 -0.61 -0.69; Ru -0.95 2.09 0.37; Ru 1.64 1.71 1.01; N 0.18 -1.35 2.35; W 1.31 1.92 -1.54; W -2.74 -0.17 -0.59; Ru 0.49 -2.38 -1.50; N -1.76 -0.33 -2.25; N -2.46 -1.32 0.99; W 1.98 -0.54 2.16; Ru 0.98 -0.26 -3.03; W 0.95 -2.96 1.14; N 0.08 1.47 -3.11; N 2.68 -2.02 0.83"}, "at_the_top": {"neighbours": {"Ru": {"count": 2, "shortest_Å": 2.31, "mean_Å": 2.37}, "W": {"count": 3, "shortest_Å": 2.59, "mean_Å": 2.81}}, "charge_e": 0.34, "volume_Å³": 15.5, "moment_μB": 0.0}, "moving_most_across_the_top": "the guest", "at_the_end": {"neighbours": {"Ru": {"count": 6, "shortest_Å": 2.44, "mean_Å": 2.57}, "W": {"count": 5, "shortest_Å": 2.78, "mean_Å": 2.96}}, "charge_e": 0.29, "volume_Å³": 13.3, "moment_μB": 0.0}, "jump_Å": 2.88, "neighbours_left_behind": 4, "other_atoms_that_moved_over_1_Å": [], "band": [[0.0, 0.0], [0.1, 0.29], [0.4, 0.38], [1.4, 0.88], [2.7, 0.11], [2.8, 0.26], [2.9, 0.17]], "band's_warnings": ["neb_end_point"], "moved_with_spin": false, "rise_in_the_cell's_pressure_from_start_to_top_GPa": -0.47, "estimated_change_at_a_relaxed_volume_eV": {"barrier": 0.01}}, "notes_on_the_results": {"doubts": ["At the start, a host atom lies over 1 Å from its place in the hop of the host's own atom.", "At the end, a host atom lies over 1 Å from its place in the hop of the host's own atom."]}}], "run_times": ["r²SCAN relaxations and elastic bands in our DFT code, for a hop into a vacancy, 3 runs (107 atoms): 35 to 79 s each on one H200.", "searches for lower electronic states, and single points in r²SCAN, PBEsol and RPBE, in our DFT code, 6 runs (107 to 108 atoms): 39 to 167 s each on one H200.", "a search for paths on the learned potential PET-MAD-S 1.6, 4 runs (107 atoms): 490 to 650 s each on 4 vCPUs (AMD EPYC).", "r²SCAN relaxations and elastic bands in our DFT code, for a hop into a vacancy, 5 runs (107 atoms): 37 to 75 s each on one H100.", "searches for lower electronic states, and single points in r²SCAN, PBEsol and RPBE, in our DFT code, 9 runs (107 to 108 atoms): 39 to 129 s each on one H100.", "r²SCAN relaxations in our DFT code, of a guest on the host's site, 4 runs (108 atoms): 263 to 316 s each on 8 vCPUs (AMD EPYC 9755).", "r²SCAN relaxation of an element's crystal in our DFT code, 3 runs (1 to 2 atoms): 6 to 12 s each on 8 vCPUs (AMD EPYC).", "PBEsol relaxation of an element's crystal in our DFT code, 3 runs (1 to 2 atoms): 5 to 9 s each on 8 vCPUs (AMD EPYC).", "RPBE relaxation of an element's crystal in our DFT code, 3 runs (1 to 2 atoms): 6 to 8 s each on 8 vCPUs (AMD EPYC)."]}